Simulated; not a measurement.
{"formula": "K2LiInAs2", "space_group": "Cmce", "property": "point defect", "of": {"defect": "Sn on In's site"}, "method": {"name": "HSE06 supercell at one k-point, with the atoms held where r²SCAN+rVV10 left them after a search in PBEsol, and corrected for its size", "program": "VASP 6.6.1, with our DFT code for the band gap and the permittivities, and pydefect 0.10.1 for the correction"}, "notes": ["Charges from +1 to −1 were calculated, in a supercell of 48 atoms whose images lie 11.9 Å apart. There, at one mean-value k-point, away from Γ, VASP relaxed eleven defect structures with PBEsol, and then, with r²SCAN+rVV10, the best at each charge that the defect held. A relaxation stops, often at its first step in the second functional, once it is predicted to gain under 4 meV more in the first or 8 meV in the second, and that gain is counted. One that runs out of steps may have up to 50 meV left. The size correction (after Kumagai and Oba) uses a static permittivity of 9.0 to 14.0 by axis.", "Only the nearest neighbours are listed, so longer bonds may be left out.", "A shallow level's depth isn't the hybrid's own, since the model takes its mass and permittivity from the study in r²SCAN.", "The remaining notes are on the crystal's structure and ground state.", "The gap in r²SCAN+rVV10 is typically 20 to 30% too narrow, by our tests."], "structure": {"cell": {"a": 12.818, "b": 15.461, "c": 6.367}, "sites": [["K", "8e", 0.25, 0.1766, 0.25], ["K", "8f", 0, 0.1741, 0.7263], ["Li", "8d", 0.3805, 0, 0], ["In", "8d", 0.1319, 0, 0], ["As", "8e", 0.25, 0.3987, 0.25], ["As", "8f", 0, 0.0984, 0.2312]], "relaxed_in": "r²SCAN+rVV10", "starting_structure": "a measured one from the Crystallography Open Database"}, "values": {"host_band_gap_eV": 1.42, "stable_charges": [1, 0], "transition_levels": [{"charges": "+1/0", "above_valence_band_eV": 1.4, "below_conduction_band_eV": 0.02, "kind": "shallow donor"}]}, "ground_state": {"method": "r²SCAN+rVV10", "program": "our DFT code", "energy_above_hull_meV_per_atom": 0, "magnetic_order": "none"}, "notes_on_the_results": {"notes": ["VASP then ran HSE06 on three of the defect's structures and on the perfect cell, with the atoms held. Those are the states that were stable in r²SCAN or might become so, and the hybrid hasn't tested any other charge. The valence-band top is the perfect cell's highest level, moved by r²SCAN's step from its k-point to the true top, and the gap of 1.4 eV is HSE06's by our DFT code.", "As the Fermi level rises through the gap, the defect's charge goes from +1 to 0. (+1/0) is shallow: no deeper state of its electron was found, and a hydrogen-like model with a calculated band mass of 0.17 free-electron masses binds it by roughly 0.018 eV. No negative state was found to be stable in the gap (though the crossing (+1/−1) lies only 0.14 eV inside the conduction band).", "Counting from the valence-band top, the study from r²SCAN+rVV10's energies, in the same gap, has (+1/0) at 1.32 eV.", "At a charge of +1, it has 4 As at 2.65 Å and 3 Li at 3.23 Å, where In had 4 As at 2.70 Å and 3 Li at 3.19 Å."], "on_the_method": {"known_error": "Twenty donors' levels were 0.13 eV from measured ones on average, but the eight deeper than 0.1 eV were 0.3 off and the worst 1.2."}}, "run_times": {"this_property": ["Our DFT code, r²SCAN single point (24 atoms, 16 k-points): 22 s on 4 vCPUs (AMD EPYC).", "Our DFT code, r²SCAN single point (24 atoms, 72 k-points): 12 s on 16 vCPUs (AMD EPYC).", "Our DFT code, r²SCAN single point with band energies (24 atoms, 16 k-points, bands at 31 k-points): 12 s on 16 vCPUs (AMD EPYC).", "Our DFT code, r²SCAN single point with band energies, 3 runs (24 atoms, 16 k-points): from 27 s (bands at 9 k-points) to 31 s (bands at 5 k-points) on 4 vCPUs (AMD EPYC), summing to 86 s.", "Our DFT code, HSE06 single point with band energies (24 atoms, 45 k-points, bands at 1 k-point): 5.1 min on 32 vCPUs (AMD EPYC).", "Our DFT code, r²SCAN single point with band energies (24 atoms, 45 k-points, bands at 4 k-points): 12 s on 16 vCPUs (AMD EPYC).", "Our DFT code, r²SCAN DFPT Γ-point phonons, permittivity and Born charges with their ground state (24 atoms, 45 k-points, further k-points of its own for the field's response): 2.9 min on 16 vCPUs (AMD EPYC).", "pydefect, finite-size charge corrections, 13 runs: 2 to 3 s each on 4 vCPUs, summing to 29 s.", "Its runs, timed or not, include those on the perfect crystal, and the semilocal search for the defect's structures."]}}